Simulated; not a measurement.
{"title": "Na dissolved in TiN", "series": ["Guests in TiN, between the sites", "Guests in TiN, on the Ti site", "Na in conducting nitrides, between the sites", "Na in conducting nitrides, on a metal's site"], "method": "Plane-wave PAW DFT in our DFT code, in a neutral periodic cell of the ideal crystal, of fixed size, at 0 K, with no zero-point energy or spin–orbit coupling. The learned potential PET-OMat-S 1.0 proposed starting structures, and gives none of the values. r²SCAN relaxed them with quicker settings: a 2×2×2 k-mesh, a smearing of 0.2 eV, coarser grids, larger cores for a host's late metals, and plane waves that fade out around 390 eV. r²SCAN's energies are single points at those structures, on a 6×6×6 mesh (interpolated from a coarser one) with that cutoff at 510 eV and a search for lower electronic and magnetic states, and are extrapolated from a smearing of 0.1 eV to none. PBEsol, RPBE and optB86b-vdW gave single points on the coarse mesh, with spin only where r²SCAN has moments and with those structures stretched to each one's own lattice, and take r²SCAN's correction for the mesh.", "definitions": "A solution energy is that of putting one guest atom in the crystal, and is positive where that costs energy. The guest comes from body-centred cubic Na. A removed host atom goes to a reservoir at either of two limits. Each is where the host meets that pure element (hexagonal close-packed Ti; N₂ gas) or, if that comes first, where the other element's vacancies cost nothing. Each method has its own limits, which are named as in r²SCAN. These are outer bounds, which ignore antisites, the host's other compounds and any that the guest would form. A relaxation volume is by how much the defect would swell a free crystal, from the cell's pressure. The strain energy is roughly what that swelling would take off the solution energy, and hasn't been taken off. A route's highest saddle includes the making of any vacancy, and so is its activation energy in equilibrium, along its easiest direction. Routes and sites that aren't listed aren't compared, and may be lower.", "known_errors": "These solution energies haven't been checked against measurements. Interstitials' barriers in compounds haven't been checked against measurements. In compounds, activation energies were on average 51% off the measured ones, and 9 of 10 were too high. That misses our mark for the values. In tests, a final mesh 1.6 times as dense moved 9 solution energies by 0.03 eV on average (0.9% of their size, and 0.06 eV at most). Cells of twice the size moved 15 solution energies by 0.05 eV on average (1.4% of their size, and 0.19 eV at most). VASP in our DFT code's place moved 9 solution energies by 0.01 eV on average (0.3% of their size, and 0.03 eV at most).", "host": {"name": "TiN", "structure": "rock salt", "space_group": "Fm-3m (225)", "r²SCAN lattice constants, Å": [4.232, 4.232, 4.232], "r²SCAN bulk modulus, GPa": 296, "supercell": "128 sites, at least 11.97 Å from their images", "formation energy, eV per atom": {"r²SCAN": -1.95, "PBEsol": -1.93, "RPBE": -1.52, "optB86b-vdW": -1.94}, "r²SCAN mean Bader charges, e": {"Ti": 1.83, "N": -1.83}, "r²SCAN chemical potentials, in eV from the pure elements'": {"Ti-rich (where N vacancies cost nothing)": {"Ti": -0.89, "N": -3.01}, "N-rich (where Ti vacancies cost nothing)": {"Ti": -3.11, "N": -0.8}}}, "sites": {"on the Ti site": {"solution energy, eV": {"against pure Ti": {"r²SCAN": 2.89, "PBEsol": 3.45, "RPBE": 3.01, "optB86b-vdW": 3.19}, "Ti-rich (where N vacancies cost nothing)": {"r²SCAN": 2.0, "PBEsol": 2.36, "RPBE": 2.03, "optB86b-vdW": 2.25}, "N-rich (where Ti vacancies cost nothing)": {"r²SCAN": -0.21, "PBEsol": -0.18, "RPBE": 0.26, "optB86b-vdW": -0.27}}, "agreement": "r²SCAN, PBEsol, RPBE and optB86b-vdW put its value against pure Ti from 2.89 to 3.45 eV, a spread of 19% of r²SCAN's value.", "in r²SCAN": {"guest's nearest atoms' distances, Å": {"N": [2.21, 2.21, 2.21, 2.21, 2.21, 2.21]}, "guest's Bader charge, e": 0.81, "guest's Bader volume, Å³": 5.7, "guest's moment, μB": 0.0, "relaxation volume, Å³": 1.9, "those distances in the perfect crystal, Å": {"N": [2.12, 2.12, 2.12, 2.12, 2.12, 2.12]}, "guest's distance from the site, Å": 0.0, "largest move of a host atom, Å": 0.09, "strain energy of the fixed cell, eV": 0.0, "atoms around the guest (x y z from it, Å)": "N 0.00 0.00 -2.21; N 0.00 -2.21 0.00; N 2.21 0.00 0.00; N 0.00 2.21 0.00; N 0.00 0.00 2.21; N -2.21 0.00 0.00; Ti -2.10 0.00 -2.10; Ti 0.00 -2.10 -2.10; Ti 2.10 0.00 2.10; Ti -2.10 -2.10 0.00; Ti 0.00 2.10 2.10; Ti 2.10 2.10 0.00; Ti 2.10 0.00 -2.10; Ti 0.00 2.10 -2.10; Ti 0.00 -2.10 2.10; Ti -2.10 2.10 0.00; Ti -2.10 0.00 2.10; Ti 2.10 -2.10 0.00"}}, "added, as an interstitial": {"solution energy, eV": {"r²SCAN": 9.87, "PBEsol": 10.1, "RPBE": 9.76, "optB86b-vdW": 9.8}, "agreement": "r²SCAN, PBEsol, RPBE and optB86b-vdW put it from 9.76 to 10.10 eV, a spread of 3% of r²SCAN's value.", "in r²SCAN": {"form": "The guest lies off the sites, 1.83 Å from the nearest.", "guest's nearest atoms' distances, Å": {"N": [1.99, 1.99, 1.99, 1.99], "Ti": [2.19, 2.19, 2.19, 2.19]}, "guest's Bader charge, e": 0.73, "guest's Bader volume, Å³": 4.8, "guest's moment, μB": 0.0, "relaxation volume, Å³": 17.6, "atoms around the guest (x y z from it, Å)": "N -1.15 -1.15 -1.15; N -1.14 1.15 1.15; N 1.15 1.15 -1.14; N 1.15 -1.15 1.15; Ti -1.26 1.27 -1.26; Ti -1.26 -1.27 1.27; Ti 1.27 -1.26 -1.26; Ti 1.27 1.27 1.27", "strain energy of the fixed cell, eV": 0.24}}}, "compared": {"Ti-rich (where N vacancies cost nothing)": {"lowest of these sites": {"r²SCAN": "Ti site", "PBEsol": "Ti site", "RPBE": "Ti site", "optB86b-vdW": "Ti site"}, "each route's highest saddle over the guest on its lowest site, eV": {"as an interstitial": {"r²SCAN": 8.62, "PBEsol": 8.49, "RPBE": 8.36, "optB86b-vdW": 8.29}, "by Ti vacancies": {"r²SCAN": 6.02, "PBEsol": 6.49, "RPBE": 5.28, "optB86b-vdW": 6.34}}, "lowest of these routes": {"r²SCAN": "by Ti vacancies", "PBEsol": "by Ti vacancies", "RPBE": "by Ti vacancies", "optB86b-vdW": "by Ti vacancies"}}, "N-rich (where Ti vacancies cost nothing)": {"lowest of these sites": {"r²SCAN": "Ti site", "PBEsol": "Ti site", "RPBE": "Ti site", "optB86b-vdW": "Ti site"}, "each route's highest saddle over the guest on its lowest site, eV": {"as an interstitial": {"r²SCAN": 10.83, "PBEsol": 11.03, "RPBE": 10.13, "optB86b-vdW": 10.8}, "by Ti vacancies": {"r²SCAN": 3.8, "PBEsol": 3.95, "RPBE": 3.51, "optB86b-vdW": 3.83}}, "lowest of these routes": {"r²SCAN": "by Ti vacancies", "PBEsol": "by Ti vacancies", "RPBE": "by Ti vacancies", "optB86b-vdW": "by Ti vacancies"}}}, "run_times": ["r²SCAN relaxation of the perfect supercell, in our DFT code (128 atoms): 56 s on 16 vCPUs (AMD EPYC).", "r²SCAN single points at the full cutoff, on the fine mesh with a search for lower electronic states, and on the coarse mesh, in our DFT code, 4 runs (128 to 129 atoms): 344 to 1,370 s each on 32 vCPUs (AMD EPYC).", "single points in PBEsol, RPBE, optB86b-vdW, in our DFT code, 3 runs (128 to 129 atoms): 128 to 1,646 s each on 8 vCPUs (AMD EPYC, Intel Xeon).", "relaxations of a reference crystal or molecule in each functional, in our DFT code, 8 runs (2 atoms): 6 to 14 s each on 8 vCPUs (AMD EPYC).", "a search for single sites' forms with the learned potential PET-OMat-S 1.0, which only proposes structures (128 atoms): 76 s on 4 vCPUs (AMD EPYC).", "r²SCAN relaxations of one site, in our DFT code (128 atoms): 96 s on 8 vCPUs (Intel Xeon).", "a search for forms and paths with the learned potential PET-OMat-S 1.0, which only proposes structures (129 atoms): 679 s on 8 vCPUs (Intel Xeon).", "a stretch of the search for the lowest path, which is many r²SCAN relaxations and elastic bands, in our DFT code (129 atoms): 698 s on 16 vCPUs (AMD EPYC)."]}